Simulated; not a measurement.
{"subject": "Diffusion of Cl along the Σ19 (116)[1-10] symmetric tilt boundary of W (bcc)", "series": ["Solutes and the host's own atoms diffusing along the Σ19 (116)[1-10] symmetric tilt boundary of W (bcc), in which the moving element changes", "Diffusion of Cl along grain boundaries of W (bcc), in which the boundary changes", "Diffusion of Cl along the Σ19 (116)[1-10] symmetric tilt boundary of metals, in which the host changes"], "method": "Plane-wave PAW r²SCAN, at a cutoff of 360 eV, with no spin–orbit coupling, zero-point energy, tunnelling or entropy. The periodic cell has 100 sites and one defect, 8.2 Å from its images. Its size is fixed, as are the atoms at its second boundary, 13.2 Å away. The perfect crystal's cell has 128 sites, and meshes that are about as dense. A learned potential proposed the defect's forms and the hops between them, some of several atoms at once, within about 4.5 Å of the boundary. An optimiser of ours then relaxed on r²SCAN's forces the forms that might be lowest, and the forms and saddles of the lowest routes, aiming at 0.03 eV/Å, on 6 k-points and with a Gaussian smearing of 0.25 eV. Those runs had no spin. It passed by those of the host's hops that the potential, corrected by the case's DFT results, put about 0.3 eV or more under their route's top. For some lesser hop it found only a path that stays under the route's top, and no saddle. Hops in which atoms pass from site to site in a ring round the cell were left out. Each relaxed hop was traced from end to end, in steps that move no atom by more than about 1 Å, so a short one may have no points but its ends and its top. No frequencies were calculated. Each energy is a single point on 33 k-points, with a search for lower electronic states, extrapolated from a smearing of 0.15 eV. There the program solves a few k-points and interpolates to the rest, and the search's trials take a coarser mesh. The other methods are such single points on r²SCAN's deciding structures, on 33 k-points, scaled to their own volume of W: PBEsol (390 eV, lengths × 0.9952) and RPBE (390 eV, lengths × 1.0091). Lengths, charges and moments are r²SCAN's. A route is a chain of hops that carries Cl on without end, at least partly along the named direction, and its migration barrier is its highest point over that defect's lowest form. A guest and its vacancy or extra atom travel together, within about half the cell's width, so routes on which they part are left out. Each activation energy counts from the lowest state in its own cell, so where the boundary binds the mover it can have a higher one than the crystal and still carry more. An activation energy adds the cost of forming that defect from the lowest state of Cl in the same cell, with the host's atoms taken from or given to the perfect crystal.", "known_errors": "In random cases without a gap, a second search, twice as hard and on another potential, changed the easiest direction's value by 0.03 eV on average (2% of the mean value), and by over 0.1 eV in 4 of 32, and the other direction's by 0.02 eV on average (1% of the mean value), and by over 0.1 eV in 3 of 32. In tests, mostly of metals' grain boundaries, a new search in a cell of about twice the area changed the easiest direction's value by 0.15 eV on average (8% of the mean value), and by over 0.1 eV in 7 of 12, and the other direction's by 0.13 eV on average (6% of the mean value), and by over 0.1 eV in 3 of 11. One ordered boundary or interface at 0 K isn't a real one, which is more disordered and has many routes.", "lab_check": "This sort missed its lab check, of activation energies in metals. Differences between guests in one metal were off by 0.41 eV, or 148% of their measured size. Differences between metals' self-diffusion were off by 0.50 eV, or 54% of their measured size. Most guests' measurements are of the triple product, which includes segregation, and were compared with the route's top over the guest in the perfect crystal. The median of three of our higher-energy boundaries stood for a polycrystal. Each was taken in its easiest direction, though a real polycrystal needs the harder ones too.", "clean_boundary": {"method": "r²SCAN", "crystal": "bcc", "sigma": 19, "disorientation_deg": 26.53, "energy_J_m2": 2.741, "excess_volume_A": 0.34, "work_of_separation_J_m2": 5.56, "roomiest_hole_radius_A": 2.26, "roomiest_hole_radius_in_the_bulk_A": 1.77, "repeat_in_coincidence_cells": 1, "found_by": "A search of 2,143 trials on interatomic potentials, ranked by the learned PET-MAD, varied the grains' slide, the boundary's number of atoms and its repeat, at the crystal's composition. r²SCAN relaxed the lowest candidates, and this is the lowest of those that ended soundly, or the simplest that ties with it."}, "doubts": ["Some of these results are doubtful; see the notes after them."], "in_the_perfect_crystal": [{"defect": "Cl on a site", "searched": {"PET-MAD": {"starts": 5, "forms": 1}, "r²SCAN": {"forms": 1}}, "forms": [{"form": "A", "Cl": {"neighbours_A": {"W": [2.47, 2.47, 2.47, 2.47, 2.69]}, "next_atom_beyond_those_A": 3.11, "Voronoi_volume_A3": 15.8, "from_the_nearest_W_site_A": 0.56, "Bader_charge_e": -0.8}, "over_the_lowest_form_eV": {"r²SCAN": 0.0}}], "lowest_form_over_the_lowest_state_of_Cl_here_eV": {"r²SCAN": 0.0, "PBEsol": 0.0, "RPBE": 0.0}}, {"defect": "Cl in place of W, with one W vacancy", "searched": {"PET-MAD": {"starts": 27, "forms": 11, "paths": 104}, "r²SCAN": {"forms": 2, "paths": 1}}, "forms": [{"form": "A", "Cl": {"neighbours_A": {"W": [2.64, 2.64, 2.64, 2.64, 2.64, 2.65]}, "next_atom_beyond_those_A": 3.46, "Voronoi_volume_A3": 19.5, "from_the_nearest_W_site_A": 1.37, "Bader_charge_e": -0.74}, "emptiest_W_site_before_it_was_emptied": {"neighbours_A": {"W": [2.74, 2.74, 2.74, 2.74, 2.74, 2.74, 2.74, 2.74, 3.17, 3.17, 3.17, 3.17, 3.17, 3.17]}, "next_atom_beyond_those_A": 4.48, "Voronoi_volume_A3": 15.9}, "nearest_atom_to_that_site_now_A": 1.37, "Cl_to_that_A": 1.37, "over_the_lowest_form_eV": {"r²SCAN": 0.0}}, {"form": "B", "Cl": {"neighbours_A": {"W": [2.43, 2.43, 2.48, 2.49, 2.62]}, "next_atom_beyond_those_A": 3.14, "Voronoi_volume_A3": 15.8, "from_the_nearest_W_site_A": 0.64, "Bader_charge_e": -0.81}, "emptiest_W_site_before_it_was_emptied": {"neighbours_A": {"W": [2.74, 2.74, 2.74, 2.74, 2.74, 2.74, 2.74, 2.74, 3.17, 3.17, 3.17, 3.17, 3.17, 3.17]}, "next_atom_beyond_those_A": 4.48, "Voronoi_volume_A3": 15.9}, "nearest_atom_to_that_site_now_A": 2.72, "Cl_to_that_A": 4.02, "over_the_lowest_form_eV": {"r²SCAN": 1.67}}], "lowest_form_over_the_lowest_state_of_Cl_here_eV": {"r²SCAN": 1.75, "PBEsol": 1.97, "RPBE": 1.64}, "main_hops": [{"hop": 1, "between_forms": ["A", "B"], "atoms_that_move_A": [["W", 2.74], ["Cl", 1.1]], "Cl_at_the_top": {"neighbours_A": {"W": [2.45, 2.48, 2.49, 2.52]}, "next_atom_beyond_those_A": 2.85, "Voronoi_volume_A3": 16.8, "Bader_charge_e": -0.78}, "top_over_its_two_ends_eV": {"r²SCAN": [2.94, 1.27]}, "top_over_the_lowest_form_eV": {"r²SCAN": 2.94}}], "lowest_route_in_any_direction": {"hops_in_a_repeat": 4, "repeat_A": 3.17, "highest_hop": 1, "migration_barrier_eV": {"r²SCAN": 2.94, "PBEsol": 2.6, "RPBE": 2.6}}}, {"defect": "Cl as an interstitial, or on a site beside an interstitial W atom", "searched": {"PET-MAD": {"starts": 34, "forms": 1, "paths": 37}, "r²SCAN": {"forms": 1, "paths": 1}}, "forms": [{"form": "A", "Cl": {"neighbours_A": {"W": [2.15, 2.15, 2.15, 2.16]}, "next_atom_beyond_those_A": 2.84, "Voronoi_volume_A3": 12.2, "from_the_nearest_W_site_A": 1.74, "Bader_charge_e": -1.09}, "over_the_lowest_form_eV": {"r²SCAN": 0.0}}], "lowest_form_over_the_lowest_state_of_Cl_here_eV": {"r²SCAN": 3.86, "PBEsol": 3.94, "RPBE": 3.78}, "main_hops": [{"hop": 1, "between_forms": ["A", "A"], "atoms_that_move_A": [["Cl", 1.12]], "Cl_at_the_top": {"neighbours_A": {"W": [2.13, 2.13, 2.15, 2.39, 2.41]}, "next_atom_beyond_those_A": 2.93, "Voronoi_volume_A3": 12.5, "Bader_charge_e": -1.08}, "top_over_its_two_ends_eV": {"r²SCAN": [0.11, 0.11]}, "top_over_the_lowest_form_eV": {"r²SCAN": 0.11}}], "lowest_route_in_any_direction": {"hops_in_a_repeat": 4, "repeat_A": 3.17, "highest_hop": 1, "migration_barrier_eV": {"r²SCAN": 0.11, "PBEsol": 0.08, "RPBE": 0.09}}}], "at_the_boundary": [{"defect": "Cl on a site", "searched": {"PET-MAD": {"starts": 33, "forms": 19}, "r²SCAN": {"forms": 6}}, "forms": [{"form": "A", "Cl": {"height_A": 0.51, "neighbours_A": {"W": [2.53, 2.55, 2.56, 2.65, 2.72, 2.73]}, "next_atom_beyond_those_A": 3.37, "Voronoi_volume_A3": 19.8, "from_the_nearest_W_site_A": 1.3, "Bader_charge_e": -0.74}, "over_the_lowest_form_eV": {"r²SCAN": 0.0}}, {"form": "B", "Cl": {"height_A": 0.78, "neighbours_A": {"W": [2.47, 2.48, 2.55]}, "next_atom_beyond_those_A": 2.93, "Voronoi_volume_A3": 20.1, "from_the_nearest_W_site_A": 0.85, "Bader_charge_e": -0.73}, "over_the_lowest_form_eV": {"r²SCAN": 0.03}}, {"form": "C", "Cl": {"height_A": 0.75, "neighbours_A": {"W": [2.45, 2.46, 2.49]}, "next_atom_beyond_those_A": 2.85, "Voronoi_volume_A3": 20.0, "from_the_nearest_W_site_A": 1.2, "Bader_charge_e": -0.74}, "over_the_lowest_form_eV": {"r²SCAN": 0.07}}]}, {"defect": "Cl in place of W, with one W vacancy", "searched": {"PET-MAD": {"starts": 292, "forms": 291, "paths": 1204}, "r²SCAN": {"forms": 37, "paths": 22, "further_tops_looked_at": 29}}, "forms": [{"form": "A", "Cl": {"height_A": 0.28, "neighbours_A": {"W": [2.36, 2.38, 2.39, 2.4]}, "next_atom_beyond_those_A": 3.41, "Voronoi_volume_A3": 18.8, "from_the_nearest_W_site_A": 1.52, "Bader_charge_e": -0.81}, "emptiest_W_site_before_it_was_emptied": {"height_A": 0.45, "neighbours_A": {"W": [2.58, 2.58, 2.64, 2.64, 2.65, 2.66, 2.66, 2.84, 2.94, 3.14, 3.14]}, "next_atom_beyond_those_A": 4.19, "Voronoi_volume_A3": 15.0}, "nearest_atom_to_that_site_now_A": 1.79, "Cl_to_that_A": 1.79, "over_the_lowest_form_eV": {"r²SCAN": 0.0}}, {"form": "B", "Cl": {"height_A": 1.3, "neighbours_A": {"W": [2.36, 2.38, 2.39, 2.41]}, "next_atom_beyond_those_A": 3.4, "Voronoi_volume_A3": 18.8, "from_the_nearest_W_site_A": 1.44, "Bader_charge_e": -0.81}, "emptiest_W_site_before_it_was_emptied": {"height_A": 0.45, "neighbours_A": {"W": [2.58, 2.58, 2.64, 2.64, 2.65, 2.66, 2.66, 2.84, 2.94, 3.14, 3.14]}, "next_atom_beyond_those_A": 4.19, "Voronoi_volume_A3": 15.0}, "nearest_atom_to_that_site_now_A": 1.87, "Cl_to_that_A": 1.87, "host_atoms_well_off_their_sites": 2, "over_the_lowest_form_eV": {"r²SCAN": 0.08}}, {"form": "C", "Cl": {"height_A": 1.21, "neighbours_A": {"W": [2.4, 2.41, 2.42, 2.44]}, "next_atom_beyond_those_A": 2.76, "Voronoi_volume_A3": 16.7, "from_the_nearest_W_site_A": 1.62, "Bader_charge_e": -0.94}, "emptiest_W_site_before_it_was_emptied": {"height_A": 0.45, "neighbours_A": {"W": [2.58, 2.58, 2.64, 2.64, 2.65, 2.66, 2.66, 2.84, 2.94, 3.14, 3.14]}, "next_atom_beyond_those_A": 4.19, "Voronoi_volume_A3": 15.0}, "nearest_atom_to_that_site_now_A": 2.05, "Cl_to_that_A": 2.48, "host_atoms_well_off_their_sites": 2, "over_the_lowest_form_eV": {"r²SCAN": 1.26}}, {"form": "D", "Cl": {"height_A": 1.01, "neighbours_A": {"W": [2.36, 2.38, 2.42, 2.48, 2.6, 2.74]}, "next_atom_beyond_those_A": 3.38, "Voronoi_volume_A3": 16.4, "from_the_nearest_W_site_A": 1.85, "Bader_charge_e": -0.94}, "emptiest_W_site_before_it_was_emptied": {"height_A": 0.45, "neighbours_A": {"W": [2.58, 2.58, 2.64, 2.64, 2.65, 2.66, 2.66, 2.84, 2.94, 3.14, 3.14]}, "next_atom_beyond_those_A": 4.19, "Voronoi_volume_A3": 15.0}, "nearest_atom_to_that_site_now_A": 2.25, "Cl_to_that_A": 2.7, "host_atoms_well_off_their_sites": 1, "over_the_lowest_form_eV": {"r²SCAN": 1.93}}, {"form": "E", "Cl": {"height_A": 0.33, "neighbours_A": {"W": [2.32, 2.44, 2.44, 2.45]}, "next_atom_beyond_those_A": 2.76, "Voronoi_volume_A3": 16.2, "from_the_nearest_W_site_A": 0.51, "Bader_charge_e": -0.91}, "emptiest_W_site_before_it_was_emptied": {"height_A": 0.47, "neighbours_A": {"W": [2.76, 2.76, 2.84, 2.84, 2.84, 2.85, 2.85, 2.91, 3.13, 3.13, 3.14, 3.14, 3.27, 3.36]}, "next_atom_beyond_those_A": 4.48, "Voronoi_volume_A3": 17.4}, "nearest_atom_to_that_site_now_A": 2.67, "Cl_to_that_A": 2.67, "over_the_lowest_form_eV": {"r²SCAN": 3.83}}], "main_hops": [{"hop": 1, "between_forms": ["A", "D"], "atoms_that_move_A": [["Cl", 2.2], ["W", 1.11]], "Cl_at_the_top": {"height_A": 0.93, "neighbours_A": {"W": [2.31, 2.32, 2.47, 2.73, 2.87, 2.89, 2.93]}, "next_atom_beyond_those_A": 3.67, "Voronoi_volume_A3": 17.4, "Bader_charge_e": -0.92}, "top_over_its_two_ends_eV": {"r²SCAN": [2.35, 0.41]}, "top_over_the_lowest_form_eV": {"r²SCAN": 2.35}}, {"hop": 2, "between_forms": ["D", "C"], "atoms_that_move_A": [["W", 1.66]], "W_at_the_top": {"height_A": 1.79, "neighbours_A": {"Cl": [2.4], "W": [2.55, 2.76, 2.79, 2.88, 2.91, 3.0, 3.02]}, "next_atom_beyond_those_A": 3.48, "Voronoi_volume_A3": 18.9, "Bader_charge_e": 0.1}, "top_over_its_two_ends_eV": {"r²SCAN": [0.43, 1.1]}, "top_over_the_lowest_form_eV": {"r²SCAN": 2.36}}, {"hop": 3, "between_forms": ["A", "E"], "atoms_that_move_A": [["W", 2.71], ["Cl", 1.68]], "Cl_at_the_top": {"height_A": 0.39, "neighbours_A": {"W": [2.49, 2.51, 2.59, 2.6, 2.63, 2.67, 2.69, 2.9, 3.14]}, "next_atom_beyond_those_A": 3.51, "Voronoi_volume_A3": 15.6, "Bader_charge_e": -0.92}, "top_over_its_two_ends_eV": {"r²SCAN": [4.1, 0.28]}, "top_over_the_lowest_form_eV": {"r²SCAN": 4.1}}, {"hop": 4, "between_forms": ["one that isn't listed", "one that isn't listed"], "atoms_that_move_A": [["W", 2.54], ["W", 1.17], ["Cl", 1.1], ["W", 0.83]], "Cl_at_the_top": {"height_A": 0.35, "neighbours_A": {"W": [2.4, 2.46, 2.48, 2.6]}, "next_atom_beyond_those_A": 3.01, "Voronoi_volume_A3": 18.8, "Bader_charge_e": -0.81}, "top_over_the_lowest_form_eV": {"r²SCAN": 4.11}}], "lowest_route_along_[1-10]": {"hops_in_a_repeat": 6, "repeat_A": {"[1-10]": 4.48, "[33-1]": 0.0}, "highest_hop": 2, "migration_barrier_eV": {"r²SCAN": 2.36, "PBEsol": 2.29, "RPBE": 2.19}}, "lowest_route_along_[33-1]": {"hops_in_a_repeat": 16, "repeat_A": {"[1-10]": 0.0, "[33-1]": 6.91}, "highest_hop": 4, "migration_barrier_eV": {"r²SCAN": 4.11, "PBEsol": 3.96, "RPBE": 3.81}}}, {"defect": "Cl as an interstitial, or on a site beside an interstitial W atom", "searched": {"PET-MAD": {"starts": 237, "forms": 103, "paths": 517}, "r²SCAN": {"forms": 19, "paths": 16, "further_tops_looked_at": 19}}, "forms": [{"form": "A", "Cl": {"height_A": 0.5, "neighbours_A": {"W": [2.41, 2.46, 2.47, 2.57, 2.59, 2.62, 2.81]}, "next_atom_beyond_those_A": 3.47, "Voronoi_volume_A3": 15.8, "from_the_nearest_W_site_A": 1.62, "Bader_charge_e": -0.91}, "host_atoms_well_off_their_sites": 1, "over_the_lowest_form_eV": {"r²SCAN": 0.0}}, {"form": "B", "Cl": {"height_A": 0.5, "neighbours_A": {"W": [2.39, 2.47, 2.48, 2.59, 2.63, 2.63, 2.76]}, "next_atom_beyond_those_A": 3.31, "Voronoi_volume_A3": 15.7, "from_the_nearest_W_site_A": 1.55, "Bader_charge_e": -0.9}, "host_atoms_well_off_their_sites": 2, "over_the_lowest_form_eV": {"r²SCAN": 0.02}}, {"form": "C", "Cl": {"height_A": 0.5, "neighbours_A": {"W": [2.39, 2.48, 2.48, 2.6, 2.6, 2.66, 2.75]}, "next_atom_beyond_those_A": 3.31, "Voronoi_volume_A3": 15.7, "from_the_nearest_W_site_A": 1.55, "Bader_charge_e": -0.89}, "host_atoms_well_off_their_sites": 1, "over_the_lowest_form_eV": {"r²SCAN": 0.06}}, {"form": "D", "Cl": {"height_A": 1.05, "neighbours_A": {"W": [2.39, 2.46, 2.49, 2.55, 2.58, 2.77, 2.8]}, "next_atom_beyond_those_A": 3.28, "Voronoi_volume_A3": 15.7, "from_the_nearest_W_site_A": 1.61, "Bader_charge_e": -0.89}, "host_atoms_well_off_their_sites": 1, "over_the_lowest_form_eV": {"r²SCAN": 0.43}}, {"form": "E", "Cl": {"height_A": 1.06, "neighbours_A": {"W": [2.38, 2.47, 2.49, 2.52, 2.59]}, "next_atom_beyond_those_A": 2.85, "Voronoi_volume_A3": 16.5, "from_the_nearest_W_site_A": 1.51, "Bader_charge_e": -0.86}, "host_atoms_well_off_their_sites": 2, "over_the_lowest_form_eV": {"r²SCAN": 1.06}}, {"form": "F", "Cl": {"height_A": 1.06, "neighbours_A": {"W": [2.37, 2.38, 2.4, 2.42]}, "next_atom_beyond_those_A": 2.9, "Voronoi_volume_A3": 15.7, "from_the_nearest_W_site_A": 0.65, "Bader_charge_e": -0.84}, "W_atom_farthest_off_a_site": {"height_A": 0.81, "neighbours_A": {"Cl": [2.37], "W": [2.4, 2.56, 2.64, 2.65, 2.66]}, "next_atom_beyond_those_A": 2.99, "Voronoi_volume_A3": 15.8, "from_the_nearest_W_site_A": 1.83}, "Cl_to_that_A": 2.37, "host_atoms_well_off_their_sites": 1, "over_the_lowest_form_eV": {"r²SCAN": 3.48}}, {"form": "G", "Cl": {"height_A": 1.07, "neighbours_A": {"W": [2.26, 2.26, 2.35, 2.44, 2.63]}, "next_atom_beyond_those_A": 3.13, "Voronoi_volume_A3": 15.5, "from_the_nearest_W_site_A": 1.57, "Bader_charge_e": -0.91}, "W_atom_farthest_off_a_site": {"height_A": 0.06, "neighbours_A": {"W": [2.42, 2.52, 2.71, 2.77, 2.86, 2.94, 3.02, 3.06, 3.07]}, "next_atom_beyond_those_A": 3.14, "Voronoi_volume_A3": 17.0, "from_the_nearest_W_site_A": 1.66}, "Cl_to_that_A": 3.14, "host_atoms_well_off_their_sites": 2, "over_the_lowest_form_eV": {"r²SCAN": 3.64}}], "lowest_form_over_the_lowest_state_of_Cl_here_eV": {"r²SCAN": 0.0, "PBEsol": 0.0, "RPBE": 0.0}, "main_hops": [{"hop": 1, "between_forms": ["one that isn't listed", "C"], "atoms_that_move_A": [["W", 1.29], ["Cl", 1.09]], "Cl_at_the_top": {"height_A": 0.58, "neighbours_A": {"W": [2.37, 2.45, 2.47, 2.54, 2.6, 2.82]}, "next_atom_beyond_those_A": 3.02, "Voronoi_volume_A3": 16.1, "Bader_charge_e": -0.87}, "top_over_the_lowest_form_eV": {"r²SCAN": 1.26}}, {"hop": 2, "between_forms": ["E", "D"], "atoms_that_move_A": [["W", 1.16]], "W_at_the_top": {"height_A": 0.85, "neighbours_A": {"Cl": [2.47], "W": [2.62, 2.62, 2.78, 2.89, 2.97, 3.07, 3.08, 3.17]}, "next_atom_beyond_those_A": 3.32, "Voronoi_volume_A3": 18.1, "Bader_charge_e": 0.2}, "top_over_its_two_ends_eV": {"r²SCAN": [0.22, 0.85]}, "top_over_the_lowest_form_eV": {"r²SCAN": 1.28}}, {"hop": 3, "between_forms": ["C", "C"], "atoms_that_move_A": [["Cl", 1.61], ["W", 0.88], ["W", 0.88]], "Cl_at_the_top": {"height_A": 0.42, "neighbours_A": {"W": [2.35, 2.45, 2.48, 2.53, 2.54, 2.54, 2.59]}, "next_atom_beyond_those_A": 3.28, "Voronoi_volume_A3": 14.4, "Bader_charge_e": -1.0}, "top_over_its_two_ends_eV": {"r²SCAN": [1.24, 1.24]}, "top_over_the_lowest_form_eV": {"r²SCAN": 1.3}}, {"hop": 4, "between_forms": ["G", "F"], "atoms_that_move_A": [["W", 1.51], ["W", 1.23], ["Cl", 1.01]], "Cl_at_the_top": {"height_A": 1.07, "neighbours_A": {"W": [2.3, 2.35, 2.35, 2.42]}, "next_atom_beyond_those_A": 2.93, "Voronoi_volume_A3": 15.9, "Bader_charge_e": -0.87}, "top_over_its_two_ends_eV": {"r²SCAN": [0.57, 0.73]}, "top_over_the_lowest_form_eV": {"r²SCAN": 4.21}}], "lowest_route_along_[1-10]": {"hops_in_a_repeat": 9, "repeat_A": {"[1-10]": 4.48, "[33-1]": 0.0}, "highest_hop": 3, "migration_barrier_eV": {"r²SCAN": 1.3, "PBEsol": 1.25, "RPBE": 1.28}}, "lowest_route_along_[33-1]": {"hops_in_a_repeat": 9, "repeat_A": {"[1-10]": 4.48, "[33-1]": 6.91}, "highest_hop": 4, "migration_barrier_eV": {"r²SCAN": 4.21, "PBEsol": 4.03, "RPBE": 3.86}}}], "result": {"in the perfect crystal": {"carried_in_r²SCAN_by": "Cl as an interstitial, or on a site beside an interstitial W atom", "activation_energy_eV": {"r²SCAN": 3.98, "PBEsol": 4.02, "RPBE": 3.87}}, "along [1-10]": {"carried_in_r²SCAN_by": "Cl as an interstitial, or on a site beside an interstitial W atom", "activation_energy_eV": {"r²SCAN": 1.3, "PBEsol": 1.25, "RPBE": 1.28}}, "along [33-1]": {"carried_in_r²SCAN_by": "Cl as an interstitial, or on a site beside an interstitial W atom", "activation_energy_eV": {"r²SCAN": 4.21, "PBEsol": 4.03, "RPBE": 3.86}}, "segregation_energy_eV_negative_if_bound": {"r²SCAN": -3.82, "PBEsol": -3.49, "RPBE": -3.34}, "easiest_top_over_the_lowest_state_in_the_perfect_crystal_eV": {"r²SCAN": -2.53, "PBEsol": -2.24, "RPBE": -2.07}, "easiest_direction_less_the_perfect_crystal_eV": {"r²SCAN": -2.68, "PBEsol": -2.77, "RPBE": -2.6}, "agreement": "The methods agree on the sign. In r²SCAN, PBEsol and RPBE the activation energy is lower along the boundary. They span 0.17 eV, or 6% of the largest.", "with_the_segregation_energy_counted": {"about": "That difference plus the segregation energy is the change in the activation energy of the flux of Cl, while it's dilute and in equilibrium with the perfect crystal. A strongly bound one soon fills its sites, and then gains less.", "easiest_direction_less_the_perfect_crystal_eV": {"r²SCAN": -6.5, "PBEsol": -6.26, "RPBE": -5.94}, "agreement": "The methods agree on the sign. In r²SCAN, PBEsol and RPBE that flux has a lower activation energy along the boundary. They span 0.56 eV, or 9% of the largest."}, "log10_rates": {"about": "The common logarithm of (kT/h) exp(−E/kT), per second, with that activation energy as E. The prefactor is assumed, and entropies and correlation are left out, so it may be off by a few powers of ten.", "at_100_C": {"easiest direction": {"r²SCAN": -4.7, "PBEsol": -4.0, "RPBE": -4.4, "spread": 0.7}, "perfect crystal": {"r²SCAN": -40.9, "PBEsol": -41.4, "RPBE": -39.4, "spread": 2.0}}, "at_400_C": {"easiest direction": {"r²SCAN": 3.4, "PBEsol": 3.8, "RPBE": 3.6, "spread": 0.4}, "perfect crystal": {"r²SCAN": -16.7, "PBEsol": -17.0, "RPBE": -15.8, "spread": 1.2}}}}, "structures": {"of": "Cl as an interstitial, or on a site beside an interstitial W atom, at the boundary, relaxed in r²SCAN", "cell_A": [[4.4816, 6.9066, 0.0], [-4.4816, 6.9066, 0.0], [0.0, 0.0, 26.3751]], "boundary_at_z_A": 13.19, "symbols": "W W W W W W W W W W W W W W W W W W W W W W W W W W W W W W W W W W W W W W W W W W W W W W W W W W W W W W W W W W W W W W W W W W W W W W W W W W W W W W W W W W W W W W W W W W W W W W W W W W W W Cl", "lowest_form_A": [[3.36, 4.74, 0.91], [1.12, 0.14, 1.13], [3.36, 2.19, 1.66], [3.36, 4.65, 24.53], [1.12, 2.42, 25.36], [3.36, 0.31, 25.9], [1.12, 5.02, 25.92], [3.36, 11.64, 0.91], [1.12, 7.05, 1.13], [3.36, 9.09, 1.66], [3.36, 11.56, 24.53], [1.12, 9.33, 25.36], [3.36, 7.21, 25.9], [1.12, 11.92, 25.92], [1.12, 4.36, 2.3], [3.36, 6.61, 2.74], [1.12, 1.85, 3.22], [3.36, 4.01, 3.81], [1.12, 6.22, 4.27], [3.36, 1.48, 4.79], [1.12, 3.67, 5.3], [3.36, 5.84, 5.82], [1.12, 1.12, 6.32], [3.36, 3.3, 6.84], [1.12, 5.48, 7.34], [3.36, 0.76, 7.87], [1.12, 2.94, 8.34], [3.36, 5.11, 8.91], [1.12, 0.37, 9.4], [3.36, 2.58, 9.87], [1.08, 4.79, 10.4], [3.38, 6.84, 10.96], [1.08, 2.21, 11.27], [4.24, 4.4, 12.69], [1.04, 6.68, 12.68], [3.34, 1.86, 12.69], [1.08, 2.18, 14.11], [3.38, 6.82, 14.42], [1.08, 4.75, 14.97], [3.36, 2.55, 15.51], [1.12, 0.33, 15.97], [3.36, 5.07, 16.46], [1.12, 2.9, 17.03], [3.36, 0.71, 17.51], [1.12, 5.43, 18.03], [3.36, 3.25, 18.54], [1.12, 1.06, 19.05], [3.36, 5.79, 19.56], [1.12, 3.6, 20.07], [3.36, 1.42, 20.6], [1.12, 6.15, 21.1], [3.36, 3.95, 21.58], [1.12, 1.78, 22.14], [3.36, 6.52, 22.63], [1.12, 4.29, 23.08], [3.36, 2.13, 23.73], [1.12, 0.01, 24.18], [1.12, 11.26, 2.3], [3.36, 13.52, 2.74], [1.12, 8.76, 3.22], [3.36, 10.92, 3.81], [1.12, 13.13, 4.26], [3.36, 8.39, 4.79], [1.12, 10.57, 5.3], [3.36, 12.75, 5.82], [1.12, 8.03, 6.31], [3.36, 10.2, 6.84], [1.12, 12.39, 7.33], [3.36, 7.66, 7.86], [1.12, 9.85, 8.34], [3.37, 12.02, 8.9], [1.12, 7.27, 9.4], [3.35, 9.49, 9.86], [1.16, 11.67, 10.45], [3.36, 13.76, 10.97], [1.14, 9.13, 11.29], [2.84, 11.32, 12.7], [1.13, 13.58, 12.67], [3.36, 8.74, 12.69], [1.14, 9.1, 14.08], [3.36, 13.74, 14.4], [1.16, 11.64, 14.91], [3.35, 9.46, 15.52], [1.12, 7.23, 15.97], [3.37, 11.98, 16.47], [1.12, 9.8, 17.03], [3.36, 7.61, 17.52], [1.12, 12.34, 18.03], [3.36, 10.15, 18.54], [1.12, 7.97, 19.05], [3.36, 12.7, 19.56], [1.12, 10.51, 20.07], [3.36, 8.33, 20.6], [1.12, 13.06, 21.1], [3.36, 10.86, 21.58], [1.12, 8.68, 22.14], [3.36, 13.43, 22.64], [1.12, 11.2, 23.08], [3.36, 9.03, 23.73], [1.12, 6.91, 24.18], [-2.64, 11.14, 12.69]], "top_of_the_easiest_route_A": [[3.36, 4.74, 0.91], [1.12, 0.14, 1.13], [3.36, 2.19, 1.66], [3.36, 4.65, 24.53], [1.12, 2.42, 25.36], [3.36, 0.31, 25.9], [1.12, 5.02, 25.92], [3.36, 11.64, 0.91], [1.12, 7.05, 1.13], [3.36, 9.09, 1.66], [3.36, 11.56, 24.53], [1.12, 9.33, 25.36], [3.36, 7.21, 25.9], [1.12, 11.92, 25.92], [1.12, 4.36, 2.3], [3.36, 6.62, 2.74], [1.12, 1.86, 3.22], [3.36, 4.02, 3.81], [1.12, 6.23, 4.27], [3.36, 1.5, 4.78], [1.12, 3.68, 5.3], [3.36, 5.86, 5.81], [1.12, 1.13, 6.31], [3.36, 3.32, 6.83], [1.12, 5.5, 7.34], [3.36, 0.77, 7.85], [1.12, 2.96, 8.35], [3.36, 5.14, 8.89], [1.12, 0.4, 9.4], [3.36, 2.62, 9.85], [1.12, 4.82, 10.39], [3.36, 6.91, 10.94], [1.12, 2.17, 11.31], [3.56, 4.47, 12.09], [1.12, 6.72, 12.66], [3.38, 1.87, 12.74], [1.12, 2.07, 14.18], [3.35, 6.77, 14.36], [1.12, 4.72, 15.06], [3.37, 2.52, 15.53], [1.12, 0.27, 15.98], [3.36, 5.05, 16.47], [1.12, 2.87, 17.06], [3.37, 0.68, 17.52], [1.12, 5.42, 18.05], [3.36, 3.23, 18.55], [1.12, 1.04, 19.06], [3.36, 5.77, 19.56], [1.12, 3.58, 20.08], [3.36, 1.41, 20.6], [1.12, 6.14, 21.1], [3.36, 3.94, 21.59], [1.12, 1.77, 22.15], [3.36, 6.51, 22.64], [1.12, 4.29, 23.08], [3.36, 2.12, 23.74], [1.12, 0.0, 24.18], [1.12, 11.27, 2.3], [3.36, 13.52, 2.74], [1.12, 8.76, 3.22], [3.36, 10.93, 3.81], [1.12, 13.14, 4.26], [3.36, 8.4, 4.78], [1.12, 10.58, 5.3], [3.36, 12.77, 5.81], [1.12, 8.04, 6.31], [3.36, 10.22, 6.83], [1.12, 12.41, 7.34], [3.36, 7.68, 7.85], [1.12, 9.87, 8.33], [3.36, 12.05, 8.89], [1.12, 7.31, 9.39], [3.36, 9.52, 9.85], [1.12, 11.68, 10.46], [3.36, 13.81, 10.94], [1.12, 9.14, 11.3], [3.16, 11.38, 12.09], [1.12, 13.51, 12.74], [3.34, 8.78, 12.74], [1.12, 9.12, 14.11], [3.37, 13.68, 14.36], [1.12, 11.63, 14.88], [3.35, 9.43, 15.53], [1.12, 7.21, 15.97], [3.36, 11.95, 16.47], [1.12, 9.8, 17.04], [3.36, 7.58, 17.52], [1.12, 12.31, 18.04], [3.36, 10.13, 18.55], [1.12, 7.96, 19.05], [3.36, 12.68, 19.56], [1.12, 10.5, 20.08], [3.36, 8.31, 20.6], [1.12, 13.04, 21.1], [3.36, 10.84, 21.58], [1.12, 8.67, 22.15], [3.36, 13.42, 22.64], [1.12, 11.19, 23.08], [3.36, 9.03, 23.74], [1.12, 6.91, 24.18], [-3.36, 11.15, 12.77]]}, "notes_on_the_results": {"doubts": ["For Cl in place of W, with one W vacancy, at the boundary: in this narrow cell it can travel through its periodic image, by a closed row of displaced atoms or by leaving a part of itself behind, which is no lone defect's route. Such forms, and the hops whose proposed paths do so, were set aside. ", "For Cl in place of W, with one W vacancy, at the boundary: at its highest point along [1-10] the two sides have sheared by 0.4 Å, which one defect couldn't do to a wide boundary, so that barrier may depend on the cell's width."]}, "run_times": ["search for forms and paths on the learned potential PET-MAD, 38 runs (99 to 129 atoms): 1 to 1,483 s each on 8 vCPUs (AMD EPYC, AMD EPYC 9755, Intel Xeon).", "search for forms and paths on the learned potential PET-MAD, 3 runs (99 to 101 atoms): 2,751 to 5,742 s each on 16 vCPUs (AMD EPYC 9755).", "force constants on the learned potential PET-MAD, from which DFT's optimiser starts, 27 runs (99 to 101 atoms): 35 to 215 s each on 8 vCPUs (AMD EPYC 9755).", "r²SCAN relaxations of forms, paths and saddles in the DFT code, 38 runs (99 to 101 atoms): 11 to 190 s each on one H100.", "r²SCAN single point, with a search for lower electronic states, in the DFT code, 24 runs (99 to 101 atoms): 898 to 1,783 s each on 8 vCPUs (AMD EPYC 9755).", "PBEsol stresses of the perfect crystal, for its lattice, in the DFT code (1 atoms): 4 s on 16 vCPUs (AMD EPYC).", "PBEsol single point, with a search for lower electronic states, in the DFT code, 13 runs (99 to 101 atoms): 616 to 843 s each on 8 vCPUs (AMD EPYC 9755).", "RPBE stresses of the perfect crystal, for its lattice, in the DFT code (1 atoms): 5 s on 16 vCPUs (AMD EPYC).", "RPBE single point, with a search for lower electronic states, in the DFT code, 13 runs (99 to 101 atoms): 581 to 845 s each on 8 vCPUs (AMD EPYC 9755).", "r²SCAN relaxations of forms, paths and saddles in the DFT code, 6 runs (127 to 129 atoms): 148 to 515 s each on 8 vCPUs (AMD EPYC).", "r²SCAN single point, with a search for lower electronic states, in the DFT code, 3 runs (127 to 128 atoms): 29 to 37 s each on one H200.", "PBEsol single point, with a search for lower electronic states, in the DFT code (128 atoms): 17 s on one H100.", "RPBE single point, with a search for lower electronic states, in the DFT code, 4 runs (127 to 129 atoms): 17 to 20 s each on one H200.", "r²SCAN single point, with a search for lower electronic states, in the DFT code (127 atoms): 34 s on one H100.", "PBEsol single point, with a search for lower electronic states, in the DFT code, 4 runs (127 to 129 atoms): 14 to 19 s each on one H200.", "r²SCAN single point, with a search for lower electronic states, in the DFT code, 3 runs (128 to 129 atoms): 262 to 269 s each on 16 vCPUs (AMD EPYC).", "RPBE single point, with a search for lower electronic states, in the DFT code (129 atoms): 19 s on one H100.", "PBEsol single point, with a search for lower electronic states, in the DFT code (128 atoms): 101 s on 16 vCPUs (AMD EPYC).", "RPBE single point, with a search for lower electronic states, in the DFT code (128 atoms): 89 s on 16 vCPUs (AMD EPYC)."]}